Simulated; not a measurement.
{"formula": "BaCuSiTe3", "space_group": "Pc", "property": "electric field gradients and quadrupole couplings", "method": {"name": "r²SCAN+rVV10", "program": "dft", "known_error": "In our tests on 74 crystals, 83 quadrupole couplings of various elements lay typically 10% from the measured ones, and within 25% four times in five, though small ones can be far off."}, "notes": ["The gradients are for atoms at rest. Vzz is the tensor's principal value of largest size. A coupling is the size of eQVzz/h, for the isotope's tabulated quadrupole moment Q (Stone, IAEA, INDC(NDS)-0833, 2021). A site's number counts its element's sites in the structure's order.", "Spin–orbit coupling is left out, which can move the gradients at and beside Te. In our tests it moved some heavy elements' by next to nothing, and Bi's in Bi₂Se₃ by over half.", "The remaining notes are on the crystal's structure and ground state.", "r²SCAN+rVV10 puts Cu's and Ag's filled d levels too high, so such a compound's gap is typically 0.6 to 1.1 eV too narrow, and can close.", "With spin–orbit coupling a gap in r²SCAN+rVV10 is usually too narrow, so it needn't be nearer the real one than the gap without."], "caution": "Some of these results are doubtful; see the notes after them.", "structure": {"cell": {"a": 7.531, "b": 8.872, "c": 13.092, "beta": 121.74}, "sites": [["Ba", "2a", 0, 0.1275, 0], ["Ba", "2a", 0.3449, 0.3543, 0.4886], ["Cu", "2a", 0.6324, 0.4996, 0.8875], ["Cu", "2a", 0.8081, 0.1687, 0.6939], ["Si", "2a", 0.0887, 0.3537, 0.6963], ["Si", "2a", 0.341, 0.1674, 0.8032], ["Te", "2a", 0.1006, 0.0373, 0.2947], ["Te", "2a", 0.2947, 0.4246, 0.1929], ["Te", "2a", 0.4977, 0.0433, 0.6936], ["Te", "2a", 0.5876, 0.2866, 0.0041], ["Te", "2a", 0.819, 0.2508, 0.4914], ["Te", "2a", 0.8883, 0.4361, 0.7949]], "relaxed_in": "r²SCAN+rVV10", "starting_structure": "a calculated one from the Open Quantum Materials Database"}, "values": {"sites": {"Ba1": {"Vzz_1e21_V_per_m2": 5.48, "asymmetry": 0.74, "isotope": "137Ba", "quadrupole_coupling_size_MHz": 31.2, "highest_NQR_line_MHz": 17.0}, "Ba2": {"Vzz_1e21_V_per_m2": 3.71, "asymmetry": 0.85, "isotope": "137Ba", "quadrupole_coupling_size_MHz": 21.2, "highest_NQR_line_MHz": 11.8}, "Cu1": {"Vzz_1e21_V_per_m2": 5.41, "asymmetry": 0.25, "Vzz_axis": "towards a neighbouring Te", "isotope": "63Cu", "quadrupole_coupling_size_MHz": 28.8, "highest_NQR_line_MHz": 14.5}, "Cu2": {"Vzz_1e21_V_per_m2": -2.32, "asymmetry": 0.16, "Vzz_axis": "at 84° to its shortest bond (to Te)", "isotope": "63Cu", "quadrupole_coupling_size_MHz": 12.4, "highest_NQR_line_MHz": 6.21}, "Si1": {"Vzz_1e21_V_per_m2": -2.77, "asymmetry": 0.46}, "Si2": {"Vzz_1e21_V_per_m2": -2.6, "asymmetry": 0.59}, "Te1": {"Vzz_1e21_V_per_m2": 37.7, "asymmetry": 0.58}, "Te2": {"Vzz_1e21_V_per_m2": 37.7, "asymmetry": 0.42}, "Te3": {"Vzz_1e21_V_per_m2": 44.2, "asymmetry": 0.24}, "Te4": {"Vzz_1e21_V_per_m2": 40.0, "asymmetry": 0.6}, "Te5": {"Vzz_1e21_V_per_m2": 32.6, "asymmetry": 0.38}, "Te6": {"Vzz_1e21_V_per_m2": 43.9, "asymmetry": 0.42}}}, "ground_state": {"method": "r²SCAN+rVV10", "program": "dft", "energy_above_hull_meV_per_atom": 14, "magnetic_order": "none"}, "notes_on_the_results": {"notes": ["By Löwdin's projections, Cu1's d orbitals hold 9.83 electrons, and dxy + dx²−y² − (dxz + dyz)/2 − dz² is 0.00, with z along the axis of Vzz; Cu2's d orbitals hold 9.82 electrons, and dxy + dx²−y² − (dxz + dyz)/2 − dz² is −0.02, with z along the axis of Vzz. These counts move charge from anions to cations, so they compare only between sites with like neighbours, and to about 0.03 electron. A positive imbalance makes Vzz more positive, but uneven p orbitals, which aren't counted, often outweigh it.", "Where the asymmetry is near 1, Vzz's sign and axis say little.", "The remaining notes are on the crystal's structure and ground state.", "The ground state's band edges weren't searched for again with spin–orbit coupling, so its gap with that may be too wide."]}, "run_times": {"this_property": ["r²SCAN+rVV10 single point with electric field gradients (24 atoms, 60 k-points): 64 s on 16 vCPUs (AMD EPYC).", "r²SCAN+rVV10 single point (24 atoms, 60 k-points): 67 s on 16 vCPUs (AMD EPYC).", "Together these used 35 vCPU-minutes."]}}